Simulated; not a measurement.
{"formula": "Pt8Al", "space_group": "I4/mmm", "property": "electric field gradients and quadrupole couplings", "method": {"name": "r²SCAN", "program": "dft", "known_error": "These runs use's own PAW data, which differ from the ground state's."}, "notes": ["The gradients are for atoms at rest. Vzz is the tensor's principal value of largest size. A coupling is the size of eQVzz/h, for the isotope's tabulated quadrupole moment Q (Stone, IAEA, INDC(NDS)-0833, 2021). A site's number counts its element's sites in the structure's order.", "Spin–orbit coupling is left out, which can move the gradients at and beside Pt. In our tests it moved some heavy elements' by next to nothing, and Bi's in Bi₂Se₃ by over half."], "caution": "Some of these results are doubtful; see the notes after them.", "structure": {"cell": {"a": 8.32, "c": 3.908}, "sites": [["Pt", "8h", 0.3378, 0.3378, 0], ["Pt", "8i", 0.3287, 0, 0], ["Al", "2a", 0, 0, 0]], "relaxed_in": "r²SCAN", "starting_structure": "a calculated one from the Open Quantum Materials Database"}, "values": {"sites": {"Pt1": {"Vzz_1e21_V_per_m2": -2.38, "asymmetry": 0.35, "Vzz_axis": "at right angles to c"}, "Pt2": {"Vzz_1e21_V_per_m2": 2.86, "asymmetry": 0.29, "Vzz_axis": "at right angles to c (towards a neighbouring Pt)"}, "Al": {"Vzz_1e21_V_per_m2": 0.01}}}, "ground_state": {"method": "r²SCAN", "program": "dft", "energy_above_hull_meV_per_atom": 0, "magnetic_order": "none"}, "notes_on_the_results": {"notes": ["At Pt1, a coarser mesh of k-points changes the gradient by 11%.", "At Pt2, a coarser mesh of k-points changes the gradient by 8%.", "By Löwdin's projections in the DFT code, Pt1's d orbitals hold 8.96 electrons, and dxy + dx²−y² − (dxz + dyz)/2 − dz² is +0.08, with z along the axis of Vzz; Pt2's d orbitals hold 8.96 electrons, and dxy + dx²−y² − (dxz + dyz)/2 − dz² is +0.05, with z along the axis of Vzz. These counts move charge from anions to cations, so they compare only between sites with like neighbours, and to about 0.03 electron. A positive imbalance makes Vzz more positive, but uneven p orbitals, which aren't counted, often outweigh it.", "The gradient at Pt1 and Pt2 is what is left of large parts that cancel.", "At Al, a coarser mesh of k-points may change the gradient by up to a quarter, or by 0.04 × 10²¹ V/m² where it is small.", "We haven't compared a gradient at Pt1 and Pt2 with measurement, so the known error doesn't cover it.", "At Al the asymmetry comes out as 0.00, and 27Al's coupling and highest NQR line as 0.047 and 0.014 MHz. Only Vzz is given as a value, and it shows only that the gradient is near zero, since in a metal so small a one may be mostly the k-mesh's noise."]}, "run_times": {"this_property": ["r²SCAN single point with electric field gradients (9 atoms, 3,000 k-points): 84 s on 4 vCPUs (Intel Xeon).", "r²SCAN single point with electric field gradients on a coarser k-mesh as a check (9 atoms, 1,440 k-points): 65 s on 4 vCPUs (Intel Xeon).", "r²SCAN single point (9 atoms, 648 k-points): 27 s on 4 vCPUs (AMD EPYC).", "Together these used 12 vCPU-minutes."]}}